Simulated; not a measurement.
{"formula": "La2RhZnIn", "space_group": "P2_1/m", "property": "orbital make-up of the electronic states", "method": {"name": "r²SCAN, with Löwdin's projections of the states", "program": "our DFT code", "known_error": "In our tests on 61 crystals, our DFT code and VASP agreed within 0.05 eV on a centre and 1 point on a share nine times in ten, but another choice of orbitals often changes a share by 10 to 60% of itself, and typically moves a centre by 0.1 eV, or by 0.3 for an early metal's d and 0.7 for a metal's p."}, "notes": ["Our DFT code projects the states on free atoms' orbitals, made orthogonal by Löwdin's method, and our own script averages over energy, so counts and shares are approximate.", "A shell's centre is the mean energy of the middle 80% of its filled states, over all its element's atoms, and its marks are the means around their 10% and 90% points. Its count includes its share of the bonds, so a formally empty shell has one too.", "In our tests against measurement (in arXiv:1505.05245 and arXiv:2007.11150), r²SCAN put the d states of Zn and Cd 1.6 to 3.2 eV too high.", "Energies are from the Fermi level, and states are counted down to −12 eV, or −17 for La 5d, Zn 3d, In 5s and In 5p. A shell may have gaps between its marks, so its centre is a mean and needn't be a level. Weight in a distant band can pull a mark far out, and the centre too.", "Densities of states are of both spins, and are converged to about 5%, except beside narrow peaks and in dips. Those at the Fermi level are averaged over about 0.1 eV, so beside a steep edge they take in its tail.", "The rest of the states lies in shells that aren't named, such as most elements' outer s, or in no orbital, as between the atoms. Most metals' empty p shells aren't projected on, so their neighbours' counts and shares take in part of that weight.", "The d shell of La is wide enough to take in part of the neighbours' states, so its weight in the filled states and at the Fermi level can be too high.", "The f shell of La is empty in the free atom, so its count is mixed in from other states, and its weight in the filled states and at the Fermi level depends much on the projection.", "These states are calculated without spin–orbit coupling, which would split In 5p."], "structure": {"cell": {"a": 7.254, "b": 4.582, "c": 8.061, "beta": 107.26}, "sites": [["La", "2e", 0.143, 0.25, 0.3427], ["La", "2e", 0.2723, 0.25, 0.946], ["Rh", "2e", 0.8818, 0.25, 0.9117], ["Zn", "2e", 0.5552, 0.25, 0.6785], ["In", "2e", 0.6603, 0.25, 0.3493]], "relaxed_in": "r²SCAN", "starting_structure": "a calculated one from the Alexandria database"}, "values": {"filled_shells": {"La 5d": {"electrons_per_atom": 2.2, "centre_eV": -2.01, "lower_mark_eV": -4.7, "upper_mark_eV": -0.3}, "La 4f": {"electrons_per_atom": 0.2, "centre_eV": -1.66, "lower_mark_eV": -3.4, "upper_mark_eV": -0.3}, "Rh 4d": {"electrons_per_atom": 8.4, "centre_eV": -2.45, "lower_mark_eV": -3.4, "upper_mark_eV": -1.3}, "Zn 3d": {"electrons_per_atom": 9.9, "centre_eV": -7.22, "lower_mark_eV": -7.4, "upper_mark_eV": -7.1}, "In 5s": {"electrons_per_atom": 1.3, "centre_eV": -5.43, "lower_mark_eV": -7.4, "upper_mark_eV": -2.7}, "In 5p": {"electrons_per_atom": 2.6, "centre_eV": -1.56, "lower_mark_eV": -4.7, "upper_mark_eV": -0.3}}, "states_at_the_fermi_level_per_eV_per_atom": 0.47, "mean_states_per_eV_per_atom_in_ranges_from_the_fermi_level": {"−1.5 to 0 eV": 0.71, "−0.3 to 0 eV": 0.53, "0 to 0.3 eV": 0.53, "0 to 1.5 eV": 0.73}, "shares_at_the_fermi_level_percent": {"La 5d": 47, "In 5p": 22, "Rh 4d": 10, "La 4f": 6, "In 5s": 1, "the rest": 13}, "states_at_the_fermi_level_per_eV_per_atom_of_its_element": {"La 5d": 0.55, "La 4f": 0.068, "Rh 4d": 0.23, "Zn 3d": 0.009, "In 5s": 0.013, "In 5p": 0.52}}, "ground_state": {"method": "r²SCAN", "program": "our DFT code", "energy_above_hull_meV_per_atom": 51, "magnetic_order": "none"}, "notes_on_the_results": {"notes": ["Within 1.5 eV of the Fermi level the density of states, per eV and atom and averaged over about 0.1 eV, is highest (0.92) at +0.80 eV. Within 1.5 eV of the Fermi level it is lowest (0.45) at −0.05 eV."]}, "run_times": {"this_property": ["Our DFT code, r²SCAN single point with density of states (10 atoms, 200 k-points, 1,260-point k-mesh for the density of states): 45 s on 16 vCPUs (AMD EPYC)."]}}